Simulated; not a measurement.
{"formula": "YFeNi2", "space_group": "R-3m", "property": "magnetic ground state among collinear orders", "method": {"name": "r²SCAN", "program": "dft", "known_error": "On metals of V to Ni other than oxides and halides in our tests, it told rightly whether a magnet has a net moment or is an antiferromagnet in 82 of 96, made strong magnets' net moments 14% too large on average, and gave moments to 13 of 22 that have no magnetic order. Its competing phases and elements may have used any of our builds. Put on one zero, their energies agreed within 0.13 meV per atom in nine of ten, but about one magnetic run in fifty ended in another state."}, "notes": ["The moments are spins alone, and a site's is that within a sphere whose radius is about 0.4 of its atom's shortest bond.", "A label such as Y1 counts that element's sites, in the structure's order.", "Moments that are too large can reverse the polarisation's sign, as they do in iron.", "r²SCAN puts the magnetic metals Cr, Fe and Co too low in energy beside many of their compounds, so one that has been made can seem unstable, most of all where that element is among its competing phases.", "In our tests r²SCAN made most magnetic metals' net moments too large, a few by over half. A weak moment can be several times too large, and even a large one may not be real."], "caution": "Some of these results are doubtful; see the notes after them.", "values": {"magnetic_order": "ferromagnetic", "kind_of_order_is_decided_in_this_method": true, "net_moment_μB_per_formula_unit": 3.28, "magnetisation_T": 0.64, "site_moments_μB": {"Y1": -0.14, "Y2": -0.2, "Fe1": 2.9, "Fe2": 2.94, "Ni": 0.54}, "spin_polarisation_at_fermi_level_percent": -11, "list_of_orders": [{"order": "parallel spins", "energy_meV_per_magnetic_atom": 0}, {"order": "spins opposed in none of the Fe2–Fe2 pairs at 2.94 Å and half of the Fe1–Fe2 pairs at 3.98 Å", "energy_meV_per_magnetic_atom": 32}, {"order": "spins opposed in 1/3 of the Fe2–Fe2 pairs at 2.94 Å and none of the Fe1–Fe2 pairs at 3.98 Å", "energy_meV_per_magnetic_atom": 36}, {"order": "spins opposed in all of the Fe2–Fe2 pairs at 2.94 Å and half of the Fe1–Fe2 pairs at 3.98 Å", "energy_meV_per_magnetic_atom": 96}]}, "structure": {"cell": {"a": 5.089, "c": 23.781}, "sites": [["Y", "3a", 0, 0, 0], ["Y", "6c", 0, 0, 0.1386], ["Fe", "3b", 0, 0, 0.5], ["Fe", "6c", 0, 0, 0.3326], ["Ni", "18h", 0.1664, 0.8336, 0.4153]], "relaxed_in": "r²SCAN", "starting_structure": "a calculated one from the Open Quantum Materials Database"}, "ground_state": {"method": "r²SCAN", "program": "dft", "energy_above_hull_meV_per_atom": 20}, "notes_on_the_results": {"notes": ["By their coarse meshes of k-points, the list's energies can be several meV off.", "The polarisation is averaged over about 0.1 eV, and is negative since it favours the minority spin.", "This is the lowest state found from 12 collinear starts. The list's distances and energies, per Fe or Ni atom, are from rougher runs with fewer k-points, on the structure relaxed from parallel spins. With the two compared states relaxed and with the full k-points, the best other state lies 30 meV per Fe or Ni atom higher. The list leaves out further states, from +63 up."]}}